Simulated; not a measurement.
{"formula": "C12H12N2O2S2Zn", "space_group": "Fdd2", "property": "effective masses", "method": {"name": "r²SCAN+rVV10 without spin–orbit coupling or phonons, as the bare bands' conductivity masses, averaged over each edge's carriers at 300 K", "program": "The DFT code and BoltzTraP2 26.3.1"}, "notes": ["A carrier's mass is the harmonic mean over directions.", "The distance to the next band is the least at one k-point, among the states within 0.1 eV of the edge.", "A density-of-states mass gives the effective density of states at 300 K, and can lie under the conductivity mass where a band isn't parabolic.", "Values are capped at 50 mₑ. A heavier mass is only rough, and the interpolation's noise can make it far too light.", "The remaining notes are on the crystal's structure and ground state.", "In a crystal of molecules, the gap in r²SCAN+rVV10 was typically 35 to 45% narrower than by G₀W₀ in our tests."], "values": {"electron_mass_mₑ": 7.4, "electron_masses_by_direction_mₑ": {"along a": 6.3, "along c": 8.0, "along b": 8.2}, "electron_density_of_states_mass_mₑ": 6.5, "effective_density_of_conduction_states_at_300_K_per_cm3": 4.1e+20, "conduction_bottom_at": "Γ", "distance_to_the_next_conduction_band_eV": 0.0, "hole_mass_mₑ": 6.0, "hole_masses_by_direction_mₑ": {"along c": 3.2, "along a": 5.9, "along b": "over 50"}, "hole_density_of_states_mass_mₑ": 10, "effective_density_of_valence_states_at_300_K_per_cm3": 8.1e+20, "valence_top_at": "Γ", "distance_to_the_next_valence_band_eV": 0.0}, "structure": {"cell": {"a": 7.977, "b": 25.553, "c": 12.25}, "sites": [["N", "16b", 0.0045, 0.1673, 0], ["H", "16b", 0.0022, 0.4598, 0.047], ["H", "16b", 0.0209, 0.1362, 0.5155], ["H", "16b", 0.0152, 0.0715, 0.316], ["H", "16b", 0.0698, 0.3273, 0.6633], ["H", "16b", 0.0735, 0.2423, 0.9542], ["H", "16b", 0.0885, 0.2688, 0.5857], ["Zn", "8a", 0, 0, 0.9875], ["C", "16b", 0.0156, 0.1145, 0.9882], ["C", "16b", 0.0524, 0.3791, 0.0828], ["C", "16b", 0.067, 0.4326, 0.0998], ["C", "16b", 0.087, 0.2013, 0.9339], ["C", "16b", 0.1052, 0.311, 0.5844], ["C", "16b", 0.1182, 0.0934, 0.902], ["O", "16b", 0.1153, 0.2933, 0.139], ["S", "16b", 0.0926, 0.4264, 0.5755]], "relaxed_in": "r²SCAN+rVV10", "starting_structure": "a measured one from the Crystallography Open Database"}, "ground_state": {"method": "r²SCAN+rVV10", "program": "dft", "energy_above_hull_meV_per_atom": 209, "magnetic_order": "none"}, "notes_on_the_results": {"notes": ["Holes, whose edge lies at Γ: 3.23 mₑ along c, 5.94 along a and 50 along b, with a harmonic mean of 6.03. Their density-of-states mass, with all bands and valleys, is 10.2 mₑ. At the edge's own wavevector, the next band lies 0.06 eV lower. Among the states within 0.1 eV of the edge, that vertical distance falls to zero."], "on_the_method": {"known_error": "We have no test on crystals of molecules or on bands as narrow as its electrons' and holes', whose masses depend strongly on the functional, and whose real carriers often hop as small polarons."}}, "run_times": {"this_property": ["r²SCAN+rVV10 single point with band energies, 7 runs (62 atoms, 15 k-points): from 12 s (bands at 1 k-point) to 3.3 min (bands at 320 k-points) on 16 vCPUs (Intel Xeon), summing to 11 min.", "BoltzTraP2, band interpolation and Boltzmann transport (62 atoms, 8 bands, 321 irreducible k-points): 8 s on 4 vCPUs (AMD EPYC).", "Together these used 2.9 vCPU-hours."]}}